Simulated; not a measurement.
{"series": "Crystals in I4mm with 1+2 Ge, 1 La and 1 X in the primitive cell: Hall coefficients", "what_changes": "the element X, and at times its site or the structure's type", "about": "These values are gathered from the members' own records, and the series may have further members that aren't given here. A pair of members is compared in the methods that have both. The methods disagree on it if two put it in opposite orders, each by more than any stated margin, and it's otherwise too close to tell if one is within that margin. Signs are counted likewise. A percentage is null where the mean size is within the margin. Agreement between methods doesn't show that they're right.", "quantities": [{"quantity": "the mean weak-field Hall coefficient at 295 K, for equal mean free paths, in 1e-10 m³/C", "methods_and_checks": ["Plane-wave PAW DFT, on perfect crystals at zero pressure, some of which may really be disordered, or stable only at another pressure or temperature. The main method is r²SCAN. Every method takes the main one's 0 K lattice. The transport is semiclassical, and the scattering isn't calculated: all states are assumed to have equal paths. The mean is a third of the Hall tensor's trace, and is negative for electrons. Our Hall coefficients missed their lab check, which was fixed beforehand for equal paths. In 15 nonmagnetic compounds at room temperature, two of them silicides and none an aluminide, the main method's differed from the measured ones by a median 59%, with one sign wrong, and 5 of 14 elements' signs were wrong too. For equal times the compounds' differed by 57%, with no sign wrong. With the phonons' own scattering they differed by 39%, with no sign wrong, in the 14 that gave a value. Most of the measurements are of films or were read off figures, and three doubtful ones were left out. Other studies of three of our worst misses, which we looked for only afterwards, differ from those used by up to tenfold and lie nearer to ours, so these figures may overstate our errors up to twofold."], "members": [{"member": "LaCoGe3 (I4mm)", "note": "In HSE06 the program warned of a possible lower state, with a gap or unpaired spins, though true metals can get that warning too. None was searched for. In r²SCAN its bands' parts of the mean Hall coefficient for equal paths nearly cancel, so unequal scattering could change even its sign.", "r²SCAN": 0.945, "PBEsol": 1.3, "LAK": 0.626, "HSE06": 0.423, "r²SCAN with spin–orbit coupling": 0.971}, {"member": "LaRuGe3 (I4mm)", "note": "In r²SCAN its bands' parts of the mean Hall coefficient for equal paths nearly cancel, so unequal scattering could change even its sign.", "r²SCAN": 0.608, "PBEsol": 0.618, "LAK": 0.522, "HSE06": 0.817, "r²SCAN with spin–orbit coupling": 0.68}, {"member": "LaRhGe3 (I4mm)", "note": "In r²SCAN its bands' parts of the mean Hall coefficient for equal paths nearly cancel, so unequal scattering could change even its sign.", "r²SCAN": 1.88, "PBEsol": 2.08, "LAK": 1.46, "HSE06": 1.3, "r²SCAN with spin–orbit coupling": 1.81}, {"member": "LaOsGe3 (I4mm)", "note": "In r²SCAN its bands' parts of the mean Hall coefficient for equal paths nearly cancel, so unequal scattering could change even its sign.", "r²SCAN": 0.605, "PBEsol": 0.635, "LAK": 0.629, "HSE06": 1.0, "r²SCAN with spin–orbit coupling": 1.06}, {"member": "LaIrGe3 (I4mm)", "note": "In r²SCAN its bands' parts of the mean Hall coefficient for equal paths nearly cancel, so unequal scattering could change even its sign.", "r²SCAN": 1.62, "PBEsol": 1.85, "LAK": 1.59, "HSE06": 2.05, "r²SCAN with spin–orbit coupling": 1.69}], "agreement": {"margin": 0.05, "all methods": {"on_each_member's_sign": {"agree": 5, "disagree": 0}, "on_each_pair's_order": {"agree": 6, "disagree": 3, "too_close_to_tell": 1}}, "PBEsol against r²SCAN": {"on_each_member's_sign": {"agree": 5, "disagree": 0}, "on_each_pair's_order": {"agree": 9, "disagree": 0, "too_close_to_tell": 1}, "mean_difference": 0.165, "mean_absolute_difference_as_percent_of_the_mean_size": 14.6, "mean_absolute_difference_in_changes_between_members_as_percent_of_their_mean_size": 25.0}, "LAK against r²SCAN": {"on_each_member's_sign": {"agree": 5, "disagree": 0}, "on_each_pair's_order": {"agree": 7, "disagree": 1, "too_close_to_tell": 2}, "mean_difference": -0.166, "mean_absolute_difference_as_percent_of_the_mean_size": 15.5, "mean_absolute_difference_in_changes_between_members_as_percent_of_their_mean_size": 33.0}, "HSE06 against r²SCAN": {"on_each_member's_sign": {"agree": 5, "disagree": 0}, "on_each_pair's_order": {"agree": 6, "disagree": 3, "too_close_to_tell": 1}, "mean_difference": -0.0136, "mean_absolute_difference_as_percent_of_the_mean_size": 37.8, "mean_absolute_difference_in_changes_between_members_as_percent_of_their_mean_size": 82.5}, "r²SCAN with spin–orbit coupling against r²SCAN": {"on_each_member's_sign": {"agree": 5, "disagree": 0}, "on_each_pair's_order": {"agree": 8, "disagree": 1, "too_close_to_tell": 1}, "mean_difference": 0.111, "mean_absolute_difference_as_percent_of_the_mean_size": 12.2, "mean_absolute_difference_in_changes_between_members_as_percent_of_their_mean_size": 30.8}}}, {"quantity": "the mean weak-field Hall coefficient at 295 K, for equal relaxation times, in 1e-10 m³/C", "methods_and_checks": ["Plane-wave PAW DFT, on perfect crystals at zero pressure, some of which may really be disordered, or stable only at another pressure or temperature. The main method is r²SCAN. Every method takes the main one's 0 K lattice. The transport is semiclassical, and the scattering isn't calculated: all states are assumed to have equal times. The mean is a third of the Hall tensor's trace, and is negative for electrons. Our Hall coefficients missed their lab check, which was fixed beforehand for equal paths. In 15 nonmagnetic compounds at room temperature, two of them silicides and none an aluminide, the main method's differed from the measured ones by a median 59%, with one sign wrong, and 5 of 14 elements' signs were wrong too. For equal times the compounds' differed by 57%, with no sign wrong. With the phonons' own scattering they differed by 39%, with no sign wrong, in the 14 that gave a value. Most of the measurements are of films or were read off figures, and three doubtful ones were left out. Other studies of three of our worst misses, which we looked for only afterwards, differ from those used by up to tenfold and lie nearer to ours, so these figures may overstate our errors up to twofold."], "members": [{"member": "LaCoGe3 (I4mm)", "note": "In HSE06 the program warned of a possible lower state, with a gap or unpaired spins, though true metals can get that warning too. None was searched for. In r²SCAN its bands' parts of the mean Hall coefficient for equal paths nearly cancel, so unequal scattering could change even its sign.", "r²SCAN": 2.55, "PBEsol": 3.1, "LAK": 1.67, "HSE06": 0.718, "r²SCAN with spin–orbit coupling": 2.35}, {"member": "LaRuGe3 (I4mm)", "note": "In r²SCAN its bands' parts of the mean Hall coefficient for equal paths nearly cancel, so unequal scattering could change even its sign.", "r²SCAN": 2.71, "PBEsol": 2.72, "LAK": 2.44, "HSE06": 2.46, "r²SCAN with spin–orbit coupling": 2.74}, {"member": "LaRhGe3 (I4mm)", "note": "In r²SCAN its bands' parts of the mean Hall coefficient for equal paths nearly cancel, so unequal scattering could change even its sign.", "r²SCAN": 3.45, "PBEsol": 3.53, "LAK": 3.18, "HSE06": 2.89, "r²SCAN with spin–orbit coupling": 3.15}, {"member": "LaOsGe3 (I4mm)", "note": "In r²SCAN its bands' parts of the mean Hall coefficient for equal paths nearly cancel, so unequal scattering could change even its sign.", "r²SCAN": 3.86, "PBEsol": 3.89, "LAK": 3.84, "HSE06": 3.85, "r²SCAN with spin–orbit coupling": 3.8}, {"member": "LaIrGe3 (I4mm)", "note": "In r²SCAN its bands' parts of the mean Hall coefficient for equal paths nearly cancel, so unequal scattering could change even its sign.", "r²SCAN": 3.57, "PBEsol": 3.7, "LAK": 3.5, "HSE06": 2.71, "r²SCAN with spin–orbit coupling": 2.3}], "agreement": {"margin": 0.05, "all methods": {"on_each_member's_sign": {"agree": 5, "disagree": 0}, "on_each_pair's_order": {"agree": 6, "disagree": 3, "too_close_to_tell": 1}}, "PBEsol against r²SCAN": {"on_each_member's_sign": {"agree": 5, "disagree": 0}, "on_each_pair's_order": {"agree": 9, "disagree": 1}, "mean_difference": 0.16, "mean_absolute_difference_as_percent_of_the_mean_size": 5.0, "mean_absolute_difference_in_changes_between_members_as_percent_of_their_mean_size": 33.9}, "LAK against r²SCAN": {"on_each_member's_sign": {"agree": 5, "disagree": 0}, "on_each_pair's_order": {"agree": 10, "disagree": 0}, "mean_difference": -0.302, "mean_absolute_difference_as_percent_of_the_mean_size": 9.4, "mean_absolute_difference_in_changes_between_members_as_percent_of_their_mean_size": 55.2}, "HSE06 against r²SCAN": {"on_each_member's_sign": {"agree": 5, "disagree": 0}, "on_each_pair's_order": {"agree": 9, "disagree": 1}, "mean_difference": -0.702, "mean_absolute_difference_as_percent_of_the_mean_size": 21.8, "mean_absolute_difference_in_changes_between_members_as_percent_of_their_mean_size": 122.2}, "r²SCAN with spin–orbit coupling against r²SCAN": {"on_each_member's_sign": {"agree": 5, "disagree": 0}, "on_each_pair's_order": {"agree": 7, "disagree": 2, "too_close_to_tell": 1}, "mean_difference": -0.36, "mean_absolute_difference_as_percent_of_the_mean_size": 11.5, "mean_absolute_difference_in_changes_between_members_as_percent_of_their_mean_size": 81.6}}}, {"quantity": "the transverse magnetoresistance at 295 K, in 10 T and for a path of 10 nm, in %", "methods_and_checks": ["Plane-wave PAW DFT, on perfect crystals at zero pressure, some of which may really be disordered, or stable only at another pressure or temperature. The main method is r²SCAN. Every method takes the main one's 0 K lattice. The transport is semiclassical, and the scattering isn't calculated: all states are assumed to have equal paths. It's a mean over three axes at right angles, and has no lab check."], "members": [{"member": "LaCoGe3 (I4mm)", "note": "In HSE06 the program warned of a possible lower state, with a gap or unpaired spins, though true metals can get that warning too. None was searched for.", "r²SCAN": 0.78, "PBEsol": 1.1, "LAK": 0.66, "HSE06": 0.69, "r²SCAN with spin–orbit coupling": 0.78}, {"member": "LaRuGe3 (I4mm)", "r²SCAN": 0.5, "PBEsol": 0.52, "LAK": 0.49, "HSE06": 0.48, "r²SCAN with spin–orbit coupling": 0.51}, {"member": "LaRhGe3 (I4mm)", "r²SCAN": 1.2, "PBEsol": 1.3, "LAK": 1.1, "HSE06": 1.1, "r²SCAN with spin–orbit coupling": 1.2}, {"member": "LaOsGe3 (I4mm)", "r²SCAN": 0.55, "PBEsol": 0.57, "LAK": 0.54, "HSE06": 0.53, "r²SCAN with spin–orbit coupling": 0.61}, {"member": "LaIrGe3 (I4mm)", "r²SCAN": 0.82, "PBEsol": 0.99, "LAK": 0.72, "HSE06": 0.77, "r²SCAN with spin–orbit coupling": 0.82}], "agreement": {"margin": 0.01, "all methods": {"on_each_member's_sign": {"agree": 5, "disagree": 0}, "on_each_pair's_order": {"agree": 9, "disagree": 1}}, "PBEsol against r²SCAN": {"on_each_member's_sign": {"agree": 5, "disagree": 0}, "on_each_pair's_order": {"agree": 9, "disagree": 1}, "mean_difference": 0.126, "mean_absolute_difference_as_percent_of_the_mean_size": 16.4, "mean_absolute_difference_in_changes_between_members_as_percent_of_their_mean_size": 44.9}, "LAK against r²SCAN": {"on_each_member's_sign": {"agree": 5, "disagree": 0}, "on_each_pair's_order": {"agree": 10, "disagree": 0}, "mean_difference": -0.068, "mean_absolute_difference_as_percent_of_the_mean_size": 8.8, "mean_absolute_difference_in_changes_between_members_as_percent_of_their_mean_size": 18.6}, "HSE06 against r²SCAN": {"on_each_member's_sign": {"agree": 5, "disagree": 0}, "on_each_pair's_order": {"agree": 10, "disagree": 0}, "mean_difference": -0.056, "mean_absolute_difference_as_percent_of_the_mean_size": 7.3, "mean_absolute_difference_in_changes_between_members_as_percent_of_their_mean_size": 13.8}, "r²SCAN with spin–orbit coupling against r²SCAN": {"on_each_member's_sign": {"agree": 5, "disagree": 0}, "on_each_pair's_order": {"agree": 10, "disagree": 0}, "mean_difference": 0.014, "mean_absolute_difference_as_percent_of_the_mean_size": 1.8, "mean_absolute_difference_in_changes_between_members_as_percent_of_their_mean_size": 7.8}}}]}